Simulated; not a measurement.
{"formula": "RuSi", "space_group": "P2_13", "property": "point defect", "of": {"defect": "Al on Si's site"}, "method": {"name": "DD-RSH-CAM supercell at one k-point, with the atoms relaxed from where r²SCAN left them after a search in PBEsol, and corrected for its size, with r²SCAN's changes of energy in a larger supercell of 160 atoms", "program": "VASP 6.6.1, with our DFT code for the band gap and the permittivities, and pydefect 0.10.1 for the correction", "known_error": "Four deep acceptors' levels were 0.4 to 1.2 eV deeper than measured; those tests had no larger supercell and no relaxation in the hybrid."}, "notes": ["Those differ slightly, which adds to the error of any difference between the runs, and can by itself fail a check.", "This method can miss carriers that trap themselves on low-spin Co in its oxides, so it may miss one on Ru here, and a shallow level may in truth be deep.", "Only the nearest neighbours are listed, so longer bonds may be left out.", "A shallow level's depth isn't the hybrid's own, since the model takes its mass and permittivity from the study in r²SCAN.", "The remaining notes are on the crystal's structure and ground state.", "In an intermetallic compound, boride, carbide or silicide of a transition metal, the gap in r²SCAN can be too wide as well as too narrow."], "caution": "Some of these results are doubtful; see the notes after them.", "values": {"host_band_gap_eV": 0.5, "stable_charges": [0, -1], "transition_levels": [{"charges": "0/-1", "above_valence_band_eV": 0.01, "below_conduction_band_eV": 0.49, "kind": "shallow acceptor"}]}, "structure": {"cell": {"a": 4.705}, "sites": [["Ru", "4a", 0.1207, 0.1207, 0.1207], ["Si", "4a", 0.4125, 0.4125, 0.4125]], "relaxed_in": "r²SCAN", "starting_structure": "a calculated one from the Materials Project"}, "ground_state": {"method": "r²SCAN", "program": "our DFT code", "energy_above_hull_meV_per_atom": 0, "magnetic_order": "none"}, "notes_on_the_results": {"notes": ["Charges from +1 to −1 were calculated, in a supercell of 72 atoms whose images lie 10.5 Å apart. There, at one mean-value k-point, away from Γ, VASP relaxed nine defect structures with PBEsol, and then, with r²SCAN, the best at each charge that the defect held. A relaxation stops, often at its first step in the second functional, once it is predicted to gain under 4 meV more in the first or 8 meV in the second, and that gain is counted. One that runs out of steps may have up to 50 meV left. The size correction (after Kumagai and Oba) uses a static permittivity of 46, from our DFT code's perturbation theory with r²SCAN. That functional gives this crystal a direct gap of only 0.40 eV, so the permittivity is a rough one, from a coarse k-mesh that avoids the points of high symmetry.", "VASP then relaxed the perfect cell and two of the defect's structures in DD-RSH-CAM, on the same lattice. The perfect cell's atoms moved by up to 0.01 Å, which gained 0.03 eV, and the defect's structures were given the same moves beforehand. The valence-band top is the perfect cell's highest level, moved by r²SCAN's step from its k-point to the true top. The gap of 0.50 eV is DD-RSH-CAM's by our DFT code on r²SCAN's structure, plus the 0.01 eV by which relaxing widened it at the cell's k-point. DD-RSH-CAM's share of exact exchange falls from 100% at short range to 3% at long range, which is the inverse of the crystal's electronic permittivity, and is half way between at 0.3 Å. Where a band edge is made of d levels whose shell isn't full, DD-RSH-CAM's gap can be far too wide: by 1 to 3 eV in the monoxides from MnO to NiO (Liu et al., 2020, J. Phys.: Condens. Matter 32, 015502). In our tests it is 0.7 eV too wide in TiO₂, whose shell is empty, and in LiCoO₂, whose cobalt has no moment, it is 6.5 eV where HSE06 gives 4.2.", "With r²SCAN, VASP also relaxed the states that are stable or nearly so in a larger supercell, of 160 atoms whose images lie 14.1 Å apart, and corrected them likewise. That changed their energies by 0.00 eV at −1. DD-RSH-CAM wasn't run in that cell, and its energies at those charges are given the same changes.", "As the Fermi level rises through the gap, the defect's charge goes from 0 to −1. (0/−1) is shallow: no deeper state of its hole was found, and a hydrogen-like model with a calculated band mass of 1.5 free-electron masses binds it by roughly 0.01 eV. No positive state was found to be stable in the gap.", "Counting from the valence-band top, the study from r²SCAN's energies, in HSE06's gap of 0.7 eV, has (0/−1) shallow, about 0.01 eV from the valence-band top by a hydrogen-like model.", "At a charge of −1, it has 7 Ru at 2.44 to 2.71 Å and 6 Si at 2.89 Å, where Si had 7 Ru at 2.37 to 2.71 Å and 6 Si at 2.93 Å.", "In DD-RSH-CAM some of the charge is in a band at a charge of 0, so that state is left out.", "The defect's own relaxation in DD-RSH-CAM gained 0.00 eV at −1.", "These further numbers aren't settled. A state at a charge of 0 isn't counted, since some of the charge is in a band. If it is counted, then by DD-RSH-CAM's own states, at 0 and −1, (0/−1) lies 0.05 eV above the valence-band top. The energy of so spread a hole depends on the cell. At its one k-point, the perfect crystal's highest filled level lies 0.08 eV below the valence-band top, and the hole gains up to 0.06 eV by exchange with itself."]}, "run_times": {"this_property": ["Our DFT code, r²SCAN DFPT permittivity and Born charges with their ground state (8 atoms, 432 k-points, 1,024-point k-mesh for the density and further k-points of its own for the field's response): 25 s on 16 vCPUs (AMD EPYC).", "Our DFT code, RPA@r²SCAN dielectric matrix at one q-point with its ground state (8 atoms, 4 k-points, 935 empty bands, 150 eV screening cutoff): 7 s on 16 vCPUs (AMD EPYC).", "Our DFT code, DD-RSH-CAM single point (8 atoms, 128 k-points): 14 s on 16 vCPUs (AMD EPYC).", "Our DFT code, DD-RSH-CAM's screened stand-in single point with band energies, 3 runs (8 atoms, 128 k-points): from 36 s (bands at 3 k-points) to 92 s (bands at 10 k-points) on 16 vCPUs (AMD EPYC), summing to 3.5 min.", "Our DFT code, r²SCAN single point (8 atoms, 5×5×5 k-mesh): 2 s on 4 vCPUs (AMD EPYC).", "Our DFT code, HSE06 single point with band energies, 3 runs (8 atoms, 128 k-points): from 31 s (bands at 3 k-points) to 77 s (bands at 10 k-points) on 16 vCPUs (AMD EPYC), summing to 3.0 min.", "Our DFT code, r²SCAN single point with band energies (8 atoms, 250 k-points, bands at 4 k-points): 3 s on 4 vCPUs (AMD EPYC).", "Our DFT code, r²SCAN DFPT permittivity and Born charges with their ground state (8 atoms, 5×5×5 k-mesh): 69 s on 4 vCPUs (AMD EPYC).", "Our DFT code, r²SCAN DFPT Γ-point phonons with their ground state (8 atoms, 5×5×5 k-mesh): 4.8 min on 4 vCPUs (AMD EPYC).", "pydefect, finite-size charge corrections, 10 runs: 2 to 3 s each on 4 vCPUs (AMD EPYC), summing to 22 s.", "Its runs, timed or not, include those on the perfect crystal, and the semilocal search for the defect's structures."]}}